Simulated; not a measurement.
{"formula": "CaAu2O4", "space_group": "I4_1/a", "property": "point defect", "of": {"defect": "Tm on Ca's site"}, "method": {"name": "r²SCAN supercell at one k-point, searched from several starting structures in PBEsol, corrected for its size, and set against HSE06's band edges, with the 4f electrons of Tm held in the core, as many as Tm³⁺ has", "program": "VASP 6.6.1, with our DFT code for the band edges and the permittivity, and pydefect 0.10.1 for the correction", "known_error": "This sort of defect wasn't checked systematically, but donors' levels deeper than 0.1 eV were 0.4 eV from measured ones on average, and anion vacancies' 0.6 eV; any level at which the 4f shell of Tm gains or loses an electron is missing, and so is any charge that needs one; formation energies were 0.5 eV off for Schottky and Frenkel pairs, nearly all in halides, and a like calculation of neutral oxygen vacancies was 0.8 eV off."}, "notes": ["Charges from +1 to −1 were calculated, in a supercell of 70 atoms whose images lie 10.1 Å apart. There, at one mean-value k-point, away from Γ, VASP relaxed eight defect structures with PBEsol, and then, with r²SCAN, the best at each charge that the defect held. A relaxation stops, often at its first step in the second functional, once it is predicted to gain under 4 meV more in the first or 8 meV in the second, and that gain is counted. One that runs out of steps may have up to 50 meV left. The size correction (after Kumagai and Oba) uses a static permittivity of 9.5 to 11.8 by axis.", "The remaining notes are on the crystal's structure and ground state.", "The measured crystal that matches it was made under high pressure, and may be only metastable at normal pressure.", "In our tests on compounds of Rh, Ir, Pd, Pt or Au with oxygen or a halogen, the gap in r²SCAN was typically 30 to 50% narrower than HSE06's, which may itself be too wide.", "With spin–orbit coupling a gap in r²SCAN is usually too narrow, so it needn't be nearer the real one than the gap without."], "caution": "Some of these results are doubtful; see the notes after them.", "values": {"host_band_gap_eV": 3.35, "stable_charges": [1, 0], "further_charges_may_be_stable": true, "transition_levels": [{"charges": "+1/0", "above_valence_band_eV": null, "below_conduction_band_eV": null}], "formation_energy_with_fermi_level_at_valence_band_top_eV": {"+1": -1.09, "0": null}, "formation_energy_with_fermi_level_in_mid_gap_eV": 0.59, "growth_for_these_energies": {"chemical_potentials_from_elements_at_0_K_eV": {"Tm": -8.93, "Ca": -5.7}, "in_equilibrium_with": ["elemental Au", "solid CaO from the Materials Project", "solid Tm₂O₃ from the Materials Project"]}, "unpaired_electrons_outside_4f_shells": {"+1": 0, "0": 1}}, "structure": {"origin_choice": 2, "cell": {"a": 6.012, "c": 10.07}, "sites": [["Ca", "4a", 0, 0.25, 0.125], ["Au", "8d", 0, 0, 0.5], ["O", "16f", 0.1564, 0.0445, 0.3256]], "relaxed_in": "r²SCAN", "starting_structure": "a measured one from the Crystallography Open Database"}, "ground_state": {"method": "r²SCAN", "program": "our DFT code", "energy_above_hull_meV_per_atom": 0, "magnetic_order": "none"}, "notes_on_the_results": {"notes": ["Aligned by the mean electrostatic potential, HSE06's valence-band top lies 0.92 eV below r²SCAN's, and its conduction-band bottom 0.44 eV above r²SCAN's, whose gap is 1.99 eV with the supercell's settings. These values leave out spin–orbit coupling, which narrows the ground state's gap by 0.15 eV. Unless it is said below, a deep level stays put while those edges move, so its depth changes by that edge's shift.", "It isn't known whether the defect can turn negative.", "At a charge of +1, it has 8 O at 2.34 to 2.47 Å, where Ca had 8 O at 2.46 to 2.55 Å. At a charge of 0 the defect has the localised electron. 41% of its orbital is on one Au, with 45% in all on four O nearby. The Au's 4 bonds to O, of 2.02 Å, lengthen by between 0.10 and 0.14 Å.", "By these energies the crystal can't form from O₂ at 1000 K and 1 bar (−1.10 eV for O), so the growth that needs the least of that gas is taken, whether or not it is the best.", "The following capture's numbers are only for information, and aren't settled, since the energy of one of its two charges isn't. At a charge of 0 the defect can capture a hole from the valence-band top, which frees 2.70 eV. The atoms then move, by 1.8 amu^½ Å in mass-weighted distance, and give 0.62 eV to phonons, so the emission peaks at 2.08 eV. Of that relaxation, 0.11 eV is the correction for the cell's size, mostly for the ions' polarisation beyond it. The motion and its forces are only those within the cell. By the forces that set off that motion, the phonons' mean energy is 53 meV, and so the Huang–Rhys factor is 12. That makes the band 0.42 eV wide at half its height in the cold, and 0.48 eV at 300 K. The two states' parabolas cross 1.8 eV up, which is the classical barrier to capture without light. Any error in HSE06's gap passes into these energies.", "The 4f electrons of Tm are held in the core, so any band edge, level or trapping that they would bring is left out. At a charge of −1 the extra electrons spread widely from each of the search's usual starting structures that settled in PBEsol, whose conduction band lies too low. So four distorted starting structures were relaxed again at a k-point where that band lies 0.21 eV higher. None gave a settled structure with those electrons localised in the gap. A DX centre isn't ruled out.", "At a charge of 0 the electron is loosely trapped. In our tests such ones came out up to 1.1 eV deeper than in HSE06, so that charge's energy and levels aren't settled.", "These numbers aren't settled, and are only for information. With the Fermi level at the valence-band top, the formation energy came out at 1.61 eV at a charge of 0. A localised carrier's energy is from an orbital of the distorted cell without it, and moves with its band edge from r²SCAN to HSE06. Counted from the valence-band top, the runs put the level (+1/0) at 2.70 eV.", "With the Fermi level less than 1.09 eV above the valence-band top its energy is below zero, so it would form until it had pushed the Fermi level back.", "Only the nearest neighbours are listed, so longer bonds may be left out. HSE06 often makes so wide a gap too narrow, by a few tenths of an eV or, in the widest, by over 2 eV, so levels may lie further from one edge or both than is given, and one just inside the true gap may be missed. The edges' error also passes into the formation energies of charged states, and of those with a shallow or localised carrier."]}, "run_times": {"this_property": ["Our DFT code, r²SCAN single point (14 atoms, 4×4×4 k-mesh): 8 s on 4 vCPUs (AMD EPYC).", "Our DFT code, HSE06 single point with band energies (14 atoms, 4×4×4 k-mesh, bands at 1 k-point): 33 s on 16 vCPUs (AMD EPYC).", "Our DFT code, r²SCAN single point with band energies (14 atoms, 5×5×5 k-mesh, bands at 4 k-points): 9 s on 4 vCPUs (AMD EPYC).", "Our DFT code, r²SCAN DFPT Γ-point phonons, permittivity and Born charges with their ground state (14 atoms, 75 k-points, further k-points of its own for the field's response): 26 s on 16 vCPUs (AMD EPYC).", "pydefect, finite-size charge corrections, 14 runs: 2 to 3 s each on 4 vCPUs (Intel Xeon), summing to 30 s.", "Its runs, timed or not, include those on the perfect crystal, and any on an element, but not those behind its hull of competing phases."]}}